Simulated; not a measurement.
{"formula": "BiTa7O19", "space_group": "P6_322", "property": "Pockels effect", "method": {"name": "r²SCAN perturbation theory for χ⁽²⁾, the Raman tensors, the Born charges and the vibrations at Γ, in a clamped cell at 0 K and at low optical frequency", "program": "The DFT code, with our own scripts for combining those by Veithen, Gonze and Ghosez's formula", "known_error": "In our tests on ten bulk crystals with gaps over 1.5 eV in r²SCAN, a main entry was typically 16% from the measured one and 0.6 to 1.3 times it, but three or four times off against films of AlN and GaN, and other entries were rougher."}, "notes": ["r is in Voigt's notation, with x along a and z along c. Symmetry gives the entries that aren't listed, and all change sign in the inverted crystal.", "Each largest value is over all polarisations of the light and directions of the field. The field's sense, which isn't given, is the one that makes r positive, and its parts' signs follow that.", "A field E changes the refractive index n by −n³rE/2.", "The tests that give the known error had no compound of Bi.", "The values leave out spin–orbit coupling.", "The remaining notes are on the crystal's structure and ground state.", "With spin–orbit coupling a gap in r²SCAN is usually too narrow, so it needn't be nearer the real one than the gap without."], "caution": "The crystal's structure or ground state is in some doubt; see the notes after the results.", "structure": {"cell": {"a": 6.237, "c": 20.11}, "sites": [["Bi", "2c", "1/3", "2/3", 0.25], ["Ta", "2d", "1/3", "2/3", 0.75], ["Ta", "12i", 0.0026, 0.3597, 0.9059], ["O", "4f", "1/3", "2/3", 0.1125], ["O", "4f", "1/3", "2/3", 0.5907], ["O", "6g", 0.3968, 0, 0], ["O", "12i", 0.0024, 0.2459, 0.4036], ["O", "12i", 0.0478, 0.4302, 0.8065]], "relaxed_in": "r²SCAN", "starting_structure": "a calculated one from the Materials Project"}, "values": {"largest_r_pm_per_V": 1.12, "largest_n3r_pm_per_V": 14.5, "largest_n3r_over_the_permittivity_along_the_field_pm_per_V": 0.34, "of_the_largest_r": {"light_polarised": "at θ = 45° from z, at any φ", "field": "at θ = 90° from z and at the light's φ plus 90°", "electrons_part_pm_per_V": 0.0, "ions_part_pm_per_V": 1.12, "clamped_permittivity_along_the_field": 42.9, "vibrations_that_give_most": [{"frequency_cm-1": 62, "part_pm_per_V": 1.42, "kinetic_energy": "70% on Bi and 27% on Ta"}, {"frequency_cm-1": 138, "part_pm_per_V": 0.73, "kinetic_energy": "49% on Ta and 46% on O"}, {"frequency_cm-1": 91, "part_pm_per_V": -0.53, "kinetic_energy": "96% on Ta"}]}, "r_pm_per_V": {"r41": -1.12}, "electrons_parts_pm_per_V": {"r41": 0.0}, "ions_parts_pm_per_V": {"r41": -1.12}, "refractive_indices_for_light_polarised": {"across c": 2.32, "along c": 2.366}}, "ground_state": {"method": "r²SCAN", "program": "dft", "energy_above_hull_meV_per_atom": 9, "magnetic_order": "none"}, "notes_on_the_results": {"notes": ["The electrons' response keeps r²SCAN's own gap, which is about 3.5 eV on its k-mesh, though a mesh can miss the band edges. The cell is clamped, as above its acoustic resonances, so the part that a piezoelectric strain adds is left out.", "The product n³r is largest for about the same light and field as r.", "The ratio of n³r to the clamped permittivity along the field is largest for about the same light and field as r.", "The remaining notes are on the crystal's structure and ground state.", "In a separate calculation of its elastic constants at 0 K, a strain lowered the structure's energy, so it came out mechanically unstable. These values are for it undistorted.", "The crystal lies 9 meV per atom above another structure of this formula, a measured one (COD 1561859) in space group P-6c2.", "The ground state's band edges weren't searched for again with spin–orbit coupling, so its gap with that may be too wide.", "Without spin–orbit coupling, a wide gap in r²SCAN of an oxide of Bi is typically within about 10% of the measured edge of absorption."]}, "run_times": {"this_property": ["r²SCAN DFPT Raman tensors and χ⁽²⁾ with their ground state (54 atoms, 9 k-points, 32-point k-mesh for the density and further k-points of its own for the field's response): 9.4 min on 16 vCPUs (Intel Xeon).", "r²SCAN DFPT Γ-point phonons, permittivity and Born charges with their ground state (54 atoms, 32 k-points, further k-points of its own for the field's response): 5.5 min on 16 vCPUs (Intel Xeon).", "Together these used 4.0 vCPU-hours."]}}